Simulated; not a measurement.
{"step": "Si2Cl6* → 2 SiCl3*", "covered_by": "Br*, 12 in the cell, or 8.8 a nm²", "face": "C54-TiSi₂(111)", "about": "Part of a network of reactions for the thermal atomic layer deposition of TiSi2 on itself. The slab was cut from the crystal at rev-vdW-DF2's lattice (a = 4.805, b = 8.267, c = 8.541 Å), and is 6.9 Å thick, with its lowest 42% of atoms held and Si outermost. In rev-vdW-DF2 it had the lowest surface energy of 26 endings of 9 low-index faces that aren't polar, each in its smallest cell, at chemical potentials midway between those of the film's equilibria with its two neighbouring solids. In rev-vdW-DF2's tests of this slab with Cl, CO and an adatom, a finer k-mesh than the energies' moved an energy of adsorption by up to 0.01 eV (1.1%), a wider cell (where the site was the same) by 0.006 eV (0.5%), and more held layers by 0.04 eV (3.5%), where the percentages are of those energies' mean size. The film is taken to be this form of the crystal, though it may grow in another, or be amorphous.", "method": "Plane-wave PAW DFT in our DFT code. rev-vdW-DF2 made the structures and vibrations, from starts that learned potentials proposed, and r²SCAN+rVV10, optB88-vdW and RPBE are single points on those structures. optB88-vdW is close kin to rev-vdW-DF2, so their agreement shows little. RPBE has no dispersion, so it binds large fragments too weakly, to the slab and to each other. A star marks what is adsorbed. Energies are electronic, with no zero-point energy unless they say so. PET-MAD ran with D3 dispersion. The slab is Ti24Si48, with its lowest 30 atoms held, in a cell of 1.36 nm² by 30 Å, with a dipole correction. Its k-mesh is 2×2 shifted for structures and 3×3 for energies, which are extrapolated from a Gaussian smearing of 0.2 eV. Each energy had a search for lower electronic states. rev-vdW-DF2's also tested for a magnet, and the other methods have spin only where it found one. In a bond or a structure the slab's atoms are marked (s) and the layer's (l), and z is from the slab's highest atom under the layer alone. Atoms count as bonded within 1.22 times the sum of their covalent radii plus 0.1 Å, and hollows of different stacking aren't told apart. Wavenumbers are with the slab held still, so by the reduced mass the stretch of a bond to one of its atoms is too low, by up to about half where that atom is much the lighter. The layer is held still too, so the stretch of a heavy atom's bond to one of its light atoms can be several times too low. The layer's copies are spectators, and whatever the equation names is added to them. Every structure has that same count, which stay whole on the slab but are arranged anew, and its energy is taken against the layer alone, as its own search arranged it, which needn't be the lowest way. What is added can squeeze the spectators into the rest of a small cell, which can cost more than on a wide face at this coverage. Only a metal atom that is added, bare or in a complex, may bond to spectators, and not if one of its ligands is their like. Any other bond to one counts as another species, and so as another step. Whether such a layer would form, or last at a process's temperature, isn't tested here. Each reactant and product is at its lowest found, in a cell of its own with the whole layer. But Si2Cl6* was sought by landing the free molecule, so a lower form may lie behind a barrier. A path may pass through such a form, and the values still count from the given one.", "the_layer_alone_in_rev-vdW-DF2": {"copies_by_their_bonds": {"Br to 1 Si and 1 Ti": 5, "Br to 1 Si": 4, "Br to 1 Si and 2 Ti": 2, "Br to 2 Si and 1 Ti": 1}, "it_rebuilds_the_face": "It moves atoms of the slab by up to about 1.8 Å."}, "search": "The learned potential PET-MAD began 36 scans and 80 guesses with the bonds half made, and refined the lowest.", "known_errors": ["Against 15 barriers of small molecules on Ru, Rh, Ir and NiAl, derived from measurements (three are those of functionals that match molecular beams, one of them RPBE), the mean absolute error was 0.41 eV (46% of the mean size) in rev-vdW-DF2, 0.50 (55%) in r²SCAN+rVV10, 0.35 (39%) in optB88-vdW and 0.16 (18%) in RPBE. On average rev-vdW-DF2 put the 7 from the gas 0.56 eV (77%) too low, the 5 splittings on the surface 0.29 eV (31%) too low and the 3 recombinations 0.28 eV (22%) too high. In rev-vdW-DF2, 29 differences between them of over 0.2 eV (0.87 on average) were 58% off, and 86% had the right sign. So rev-vdW-DF2 missed our pass mark (0.2 eV and 25%, with differences under 50% off and 85% right in sign). RPBE met it. Trends between faces are barely tested. No measured case had a halogen, a precursor or a large ligand, or was on Mo or a silicide.", "That check is of clean faces. Among spectators only two values were checked, water's binding among O on Ru and CO's barrier to burning among O on Rh (with 0.44 of a layer, against the measured 0.5), and the mean absolute error was 0.18 eV (20% of the mean size) in rev-vdW-DF2, 0.33 (37%) in r²SCAN+rVV10, 0.18 (21%) in optB88-vdW and 0.27 (30%) in RPBE. These are too few for a pass.", "A lower arrangement may exist. A fragment that is no step's reactant has seldom had such a start.", "Of 161 random states and tops on covered faces, a search twice as long from another seed found one lower by over 0.1 eV for 29 (18%), by 1.12 eV at most, and only a higher one for 25. It found one for 1 of the 2 that had none.", "In 14 random cases with no spin in the narrower cells, VASP's r²SCAN+rVV10 gave the saddles' heights over their two ends within 0.008 eV of this program's on average (1.0% of their mean size), and 0.04 eV at worst."], "outcome": "Its barrier is unknown, which doesn't show that the step is slow. The search with the potential found no path from these reactants to these products. That may mean that the layer leaves it no room or reacts with it, or only that the search failed.", "notes_on_the_results": {"doubts": ["Si2Cl6*, with the layer, moves an atom of the slab by about 2.06 Å, so it doesn't simply lie on the face as that was cut."]}, "run_times": ["a search for a fragment's layers with the learned potential PET-MAD (96 atoms): 2,700 s on 16 vCPUs (AMD EPYC).", "anneals by molecular dynamics, and relaxations with a learned potential, and not DFT (84 atoms): 110 s on one shared H100.", "relaxations with a learned potential, and not DFT (84 atoms): 3 s on one shared H100.", "rev-vdW-DF2 relaxation of a slab in our DFT code, 4 runs (84 atoms): 79 to 117 s each on 16 vCPUs (AMD EPYC).", "rev-vdW-DF2 single point on a slab in our DFT code, with a search for lower electronic states (84 atoms): 287 s on 16 vCPUs (AMD EPYC).", "a search for a fragment's poses with the learned potential PET-MAD (80 atoms): 564 s on 16 vCPUs (AMD EPYC).", "a search for a step's saddles with the learned potential PET-MAD, 2 runs (80 to 92 atoms): 2,414 to 3,281 s each on 16 vCPUs (AMD EPYC, Intel Xeon).", "a search for a fragment's poses among spectators with the learned potential PET-MAD (92 atoms): 612 s on 16 vCPUs (AMD EPYC)."]}